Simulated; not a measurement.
{"formula": "PdCrGeO6", "space_group": "P4_2nm", "property": "magnetic ground state among collinear orders", "method": {"name": "r²SCAN", "program": "dft", "known_error": "On insulators without a U in our tests, it told rightly whether a magnet has a net moment or is an antiferromagnet in 124 of 135, missed measured ordered moments by 0.4 μB on average, and gave an order to 9 of 22 that really have none. Its competing phases and elements may have used one too. Put on one zero, their energies agreed within 0.13 meV per atom in nine of ten, but about one magnetic run in fifty ended in another state."}, "notes": ["The moments are spins alone, and a site's is that within a sphere whose radius is about 0.4 of its atom's shortest bond.", "A label such as O2 counts that element's sites, in the structure's order."], "caution": "Some of these results are doubtful; see the notes after them.", "values": {"magnetic_order": "antiferromagnetic", "kind_of_order_is_decided_in_this_method": true, "net_moment_μB_per_formula_unit": 0.0, "site_moments_μB": {"Cr": [1.68, -1.68], "O2": [0.06, -0.06]}, "list_of_orders": [{"order": "the ground state's order (spins opposed in all of the Cr–Cr pairs at 4.44 Å, half at 5.45 Å and none at 6.28 Å)", "energy_meV_per_magnetic_atom": -1.1}, {"order": "parallel spins", "energy_meV_per_magnetic_atom": 0}, {"order": "spins opposed in half of the Cr–Cr pairs at 4.44 Å, half at 5.45 Å and all at 6.28 Å", "energy_meV_per_magnetic_atom": 3.1}, {"order": "spins opposed in half of the Cr–Cr pairs at 4.44 Å, half at 5.45 Å and half at 6.28 Å", "energy_meV_per_magnetic_atom": 3.3}]}, "structure": {"cell": {"a": 4.443, "c": 8.908}, "sites": [["Pd", "2a", 0, 0, 0], ["Cr", "2a", 0, 0, 0.3328], ["Ge", "2a", 0, 0, 0.6654], ["O", "4c", 0.1866, 0.1866, 0.501], ["O", "4c", 0.1985, 0.1985, 0.8261], ["O", "4c", 0.1998, 0.1998, 0.1729]], "relaxed_in": "r²SCAN", "starting_structure": "a calculated one from the Alexandria database"}, "ground_state": {"method": "r²SCAN", "program": "dft", "energy_above_hull_meV_per_atom": 33}, "notes_on_the_results": {"notes": ["By their coarse meshes of k-points, the list's energies can be several meV off.", "Spins are opposed in all of the Cr–Cr pairs at 4.44 Å and in half at 5.45 Å. The spins form (111) layers 1.5 Å apart, two up and two down.", "This is the lowest state found from 14 collinear starts. The list's distances and energies, per Cr, are from rougher runs with fewer k-points, on the structure relaxed from parallel spins. With the two compared states relaxed and with the full k-points, this state lies 1.3 meV per Cr below parallel spins. The list leaves out further states, from +3.7 up.", "Without a U, the gap in r²SCAN of a compound with moments on an open d shell can be several times too narrow."]}}